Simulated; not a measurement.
{"formula": "B4C", "space_group": "R-3m", "property": "permittivity and refractive index", "units": {}, "notes": ["The starting structure is a calculated one from the Materials Project, with 15 atoms in the primitive cell.", "This is the ideal B₁₂(CCC) structure that was first published. Real boron carbide has mostly B₁₁C icosahedra and C–B–C chains, and a model of that is calculated apart.", "A method without structure_from relaxed the crystal itself. Its time sums all of its runs on this crystal, with any search of magnetic orders. A method with structure_from starts from that ground state, whose runs its time leaves out, and so does one with relaxed_again_from, which then relaxes the crystal by its own method. Runs on elements and free atoms, which many crystals share, are mostly left out too. Machines differ, so like runs' times can differ severalfold. K-points are counted before symmetry."], "notes_on_several_methods": [{"methods": ["B3LYP", "HSE06", "HSE06+D3", "HSEsol", "PBE0", "r²SCAN0", "r²SCANh"], "note": "The force constants come from a coarser k-mesh than usual, and are corrected by the change that r²SCAN shows between the two."}], "caution": "Some of these results are doubtful; see the notes after them.", "calculated": {"the local density approximation": [{"method": "LDA", "program": "our DFT code", "structure_from": "LDA", "calculation": "the dielectric response", "qualified_as": {"refractive index": "of the electrons alone, at long wavelengths", "birefringence": "of the electrons alone, at long wavelengths; in size"}, "caution": "Some of these results are doubtful; see the notes after them.", "values": {"static permittivity": 9.13, "electronic permittivity": 8.21, "refractive index": 2.87, "birefringence": 0.283}, "details": {"static permittivity": "a mean over directions, with 8.32 along a and 10.8 along c of the calculated R-3m cell", "electronic permittivity": "a mean over directions, with 7.66 along a and 9.31 along c of the calculated R-3m cell", "refractive index": "a mean over directions, with 2.77 along a and 3.05 along c of the calculated R-3m cell"}, "vCPU_hours": 0.2, "longest_run": "Our DFT code, LDA DFPT Γ-point phonons, permittivity and Born charges with their ground state (15 atoms, 6×6×6 k-mesh, 6×6×6 k-mesh for the field's response in a reduced basis): 44 s on 16 vCPUs (Intel Xeon)", "notes_on_the_results": {"notes": ["In LDA, whose gaps are usually too narrow, the least direct gap is only 1.47 eV, so the index and the figures that follow from it may be too large."]}}], "GGAs": [{"method": "BLYP", "program": "our DFT code", "structure_from": "BLYP", "calculation": "the dielectric response", "qualified_as": {"refractive index": "of the electrons alone, at long wavelengths", "birefringence": "of the electrons alone, at long wavelengths; in size"}, "values": {"static permittivity": 8.94, "electronic permittivity": 7.95, "refractive index": 2.82, "birefringence": 0.301}, "details": {"static permittivity": "a mean over directions, with 8 along a and 10.8 along c of the calculated R-3m cell", "electronic permittivity": "a mean over directions, with 7.37 along a and 9.1 along c of the calculated R-3m cell", "refractive index": "a mean over directions, with 2.72 along a and 3.02 along c of the calculated R-3m cell"}, "vCPU_hours": 0.13, "longest_run": "Our DFT code, BLYP DFPT Γ-point phonons, permittivity and Born charges with their ground state (15 atoms, 5×5×5 k-mesh, 6×6×6 k-mesh for the field's response in a reduced basis): 29 s on 16 vCPUs (Intel Xeon)"}, {"method": "PBE", "program": "our DFT code", "structure_from": "PBE", "calculation": "the dielectric response", "qualified_as": {"refractive index": "of the electrons alone, at long wavelengths", "birefringence": "of the electrons alone, at long wavelengths; in size"}, "values": {"static permittivity": 9.2, "electronic permittivity": 8.27, "refractive index": 2.88, "birefringence": 0.297}, "details": {"static permittivity": "a mean over directions, with 8.3 along a and 11 along c of the calculated R-3m cell", "electronic permittivity": "a mean over directions, with 7.69 along a and 9.42 along c of the calculated R-3m cell", "refractive index": "a mean over directions, with 2.77 along a and 3.07 along c of the calculated R-3m cell"}, "vCPU_hours": 0.88, "longest_run": "Our DFT code, PBE DFPT Γ-point phonons, permittivity and Born charges with their ground state (15 atoms, 175 k-points, 288-point k-mesh for the field's response in a reduced basis): 3.3 min on 16 vCPUs (Intel Xeon)"}, {"method": "PBEsol", "program": "our DFT code", "structure_from": "PBEsol", "calculation": "the dielectric response", "qualified_as": {"refractive index": "of the electrons alone, at long wavelengths", "birefringence": "of the electrons alone, at long wavelengths; in size"}, "caution": "Some of these results are doubtful; see the notes after them.", "values": {"static permittivity": 9.31, "electronic permittivity": 8.38, "refractive index": 2.9, "birefringence": 0.292}, "details": {"static permittivity": "a mean over directions, with 8.45 along a and 11 along c of the calculated R-3m cell", "electronic permittivity": "a mean over directions, with 7.81 along a and 9.53 along c of the calculated R-3m cell", "refractive index": "a mean over directions, with 2.8 along a and 3.09 along c of the calculated R-3m cell"}, "vCPU_hours": 0.58, "longest_run": "Our DFT code, PBEsol DFPT Γ-point phonons, permittivity and Born charges with their ground state (15 atoms, 6×6×6 k-mesh, 6×6×6 k-mesh for the field's response in a reduced basis): 2.2 min on 16 vCPUs (Intel Xeon)", "notes_on_the_results": {"notes": ["In PBEsol, whose gaps are usually too narrow, the least direct gap is only 1.48 eV, so the index and the figures that follow from it may be too large."]}}, {"method": "revPBE", "program": "our DFT code", "structure_from": "revPBE", "calculation": "the dielectric response", "qualified_as": {"refractive index": "of the electrons alone, at long wavelengths", "birefringence": "of the electrons alone, at long wavelengths; in size"}, "values": {"static permittivity": 9.25, "electronic permittivity": 8.3, "refractive index": 2.88, "birefringence": 0.302}, "details": {"static permittivity": "a mean over directions, with 8.32 along a and 11.1 along c of the calculated R-3m cell", "electronic permittivity": "a mean over directions, with 7.71 along a and 9.48 along c of the calculated R-3m cell", "refractive index": "a mean over directions, with 2.78 along a and 3.08 along c of the calculated R-3m cell"}, "vCPU_hours": 0.14, "longest_run": "Our DFT code, revPBE DFPT Γ-point phonons, permittivity and Born charges with their ground state (15 atoms, 5×5×5 k-mesh, 6×6×6 k-mesh for the field's response in a reduced basis): 32 s on 16 vCPUs (Intel Xeon)"}, {"method": "RPBE", "program": "our DFT code", "structure_from": "RPBE", "calculation": "the dielectric response", "qualified_as": {"refractive index": "of the electrons alone, at long wavelengths", "birefringence": "of the electrons alone, at long wavelengths; in size"}, "values": {"static permittivity": 9.25, "electronic permittivity": 8.3, "refractive index": 2.88, "birefringence": 0.304}, "details": {"static permittivity": "a mean over directions, with 8.31 along a and 11.1 along c of the calculated R-3m cell", "electronic permittivity": "a mean over directions, with 7.71 along a and 9.49 along c of the calculated R-3m cell", "refractive index": "a mean over directions, with 2.78 along a and 3.08 along c of the calculated R-3m cell"}, "vCPU_hours": 0.14, "longest_run": "Our DFT code, RPBE DFPT Γ-point phonons, permittivity and Born charges with their ground state (15 atoms, 5×5×5 k-mesh, 6×6×6 k-mesh for the field's response in a reduced basis): 31 s on 16 vCPUs (Intel Xeon)"}], "GGAs with dispersion forces": [{"method": "PBE+D3", "program": "our DFT code", "structure_from": "PBE+D3", "calculation": "the dielectric response", "qualified_as": {"refractive index": "of the electrons alone, at long wavelengths", "birefringence": "of the electrons alone, at long wavelengths; in size"}, "values": {"static permittivity": 9.2, "electronic permittivity": 8.28, "refractive index": 2.88, "birefringence": 0.292}, "details": {"static permittivity": "a mean over directions, with 8.33 along a and 10.9 along c of the calculated R-3m cell", "electronic permittivity": "a mean over directions, with 7.71 along a and 9.42 along c of the calculated R-3m cell", "refractive index": "a mean over directions, with 2.78 along a and 3.07 along c of the calculated R-3m cell"}, "vCPU_hours": 0.29, "longest_run": "Our DFT code, PBE+D3 DFPT Γ-point phonons, permittivity and Born charges with their ground state (15 atoms, 175 k-points, 288-point k-mesh for the field's response in a reduced basis): 66 s on 16 vCPUs (AMD EPYC)"}, {"method": "revPBE+D3", "program": "our DFT code", "structure_from": "revPBE+D3", "calculation": "the dielectric response", "qualified_as": {"refractive index": "of the electrons alone, at long wavelengths", "birefringence": "of the electrons alone, at long wavelengths; in size"}, "values": {"static permittivity": 9.26, "electronic permittivity": 8.33, "refractive index": 2.89, "birefringence": 0.291}, "details": {"static permittivity": "a mean over directions, with 8.39 along a and 11 along c of the calculated R-3m cell", "electronic permittivity": "a mean over directions, with 7.76 along a and 9.47 along c of the calculated R-3m cell", "refractive index": "a mean over directions, with 2.79 along a and 3.08 along c of the calculated R-3m cell"}, "vCPU_hours": 0.63, "longest_run": "Our DFT code, revPBE+D3 DFPT Γ-point phonons, permittivity and Born charges with their ground state (15 atoms, 175 k-points, 288-point k-mesh for the field's response in a reduced basis): 2.4 min on 16 vCPUs (Intel Xeon)"}], "meta-GGAs": [{"method": "r²SCAN", "program": "our DFT code", "structure_from": "r²SCAN", "calculation": "the dielectric response", "qualified_as": {"refractive index": "of the electrons alone, at long wavelengths", "birefringence": "of the electrons alone, at long wavelengths; in size"}, "values": {"static permittivity": 8.74, "electronic permittivity": 7.84, "refractive index": 2.8, "birefringence": 0.282}, "details": {"static permittivity": "a mean over directions, with 7.89 along a and 10.4 along c of the calculated R-3m cell", "electronic permittivity": "a mean over directions, with 7.3 along a and 8.91 along c of the calculated R-3m cell", "refractive index": "a mean over directions, with 2.7 along a and 2.98 along c of the calculated R-3m cell"}, "vCPU_hours": 1.3, "longest_run": "Our DFT code, r²SCAN DFPT Γ-point phonons, permittivity and Born charges with their ground state (15 atoms, 175 k-points, 288-point k-mesh for the field's response in a reduced basis): 4.9 min on 16 vCPUs (Intel Xeon)"}, {"method": "r²SCAN", "program": "VASP 6.6.1", "structure_from": "r²SCAN", "calculation": "the dielectric response", "qualified_as": {"refractive index": "of the electrons alone, at long wavelengths", "birefringence": "of the electrons alone, at long wavelengths; in size"}, "notes": ["VASP calculated the response to a field from finite fields, and the vibrations at Γ from displacements in r²SCAN, for the crystal as our DFT code relaxed it."], "values": {"static permittivity": 8.73, "electronic permittivity": 7.82, "refractive index": 2.8, "birefringence": 0.279}, "details": {"static permittivity": "a mean over directions, with 7.88 along a and 10.4 along c of the calculated R-3m cell", "electronic permittivity": "a mean over directions, with 7.29 along a and 8.87 along c of the calculated R-3m cell", "refractive index": "a mean over directions, with 2.7 along a and 2.98 along c of the calculated R-3m cell"}}, {"method": "r²SCAN", "program": "our DFT code", "structure_from": "r²SCAN+rVV10", "calculation": "the dielectric response", "qualified_as": {"refractive index": "of the electrons alone, at long wavelengths", "birefringence": "of the electrons alone, at long wavelengths; in size"}, "values": {"electronic permittivity": 7.85, "refractive index": 2.8, "birefringence": 0.282}, "details": {"electronic permittivity": "a mean over directions, with 7.32 along a and 8.92 along c of the calculated R-3m cell", "refractive index": "a mean over directions, with 2.71 along a and 2.99 along c of the calculated R-3m cell"}, "vCPU_hours": 0.59, "longest_run": "Our DFT code, r²SCAN+rVV10 finite-difference Γ-point phonons with their ground state (15 atoms, 175 k-points): 73 s on 16 vCPUs (Intel Xeon)", "time_is_shared_with": ["r²SCAN+rVV10"]}, {"method": "r²SCAN", "program": "our DFT code", "structure_from": "r²SCAN+D4", "calculation": "the dielectric response", "qualified_as": {"refractive index": "of the electrons alone, at long wavelengths", "birefringence": "of the electrons alone, at long wavelengths; in size"}, "values": {"electronic permittivity": 7.84, "refractive index": 2.8, "birefringence": 0.28}, "details": {"electronic permittivity": "a mean over directions, with 7.31 along a and 8.9 along c of the calculated R-3m cell", "refractive index": "a mean over directions, with 2.7 along a and 2.98 along c of the calculated R-3m cell"}, "vCPU_hours": 0.75, "longest_run": "Our DFT code, r²SCAN+D4 finite-difference Γ-point phonons with their ground state (15 atoms, 175 k-points): 1.9 min on 16 vCPUs (Intel Xeon)", "time_is_shared_with": ["r²SCAN+D4"]}, {"method": "r²SCAN+D3", "program": "our DFT code", "structure_from": "r²SCAN+D3", "calculation": "the dielectric response", "qualified_as": {"refractive index": "of the electrons alone, at long wavelengths", "birefringence": "of the electrons alone, at long wavelengths; in size"}, "values": {"static permittivity": 8.73, "electronic permittivity": 7.84, "refractive index": 2.8, "birefringence": 0.28}, "details": {"static permittivity": "a mean over directions, with 7.89 along a and 10.4 along c of the calculated R-3m cell", "electronic permittivity": "a mean over directions, with 7.31 along a and 8.9 along c of the calculated R-3m cell", "refractive index": "a mean over directions, with 2.7 along a and 2.98 along c of the calculated R-3m cell"}, "vCPU_hours": 1.1, "longest_run": "Our DFT code, r²SCAN+D3 DFPT Γ-point phonons, permittivity and Born charges with their ground state (15 atoms, 175 k-points, 288-point k-mesh for the field's response in a reduced basis): 4.0 min on 16 vCPUs (Intel Xeon)"}, {"method": "r²SCAN+D4", "program": "our DFT code", "structure_from": "r²SCAN+D4", "calculation": "the dielectric response", "values": {"static permittivity": 8.73}, "details": {"static permittivity": "a mean over directions, with 7.89 along a and 10.4 along c of the calculated R-3m cell"}, "vCPU_hours": 0.75, "longest_run": "Our DFT code, r²SCAN+D4 finite-difference Γ-point phonons with their ground state (15 atoms, 175 k-points): 1.9 min on 16 vCPUs (Intel Xeon)", "time_is_shared_with": ["r²SCAN"]}, {"method": "r²SCAN+rVV10", "program": "our DFT code", "structure_from": "r²SCAN+rVV10", "calculation": "the dielectric response", "values": {"static permittivity": 8.75}, "details": {"static permittivity": "a mean over directions, with 7.9 along a and 10.5 along c of the calculated R-3m cell"}, "vCPU_hours": 0.59, "longest_run": "Our DFT code, r²SCAN+rVV10 finite-difference Γ-point phonons with their ground state (15 atoms, 175 k-points): 73 s on 16 vCPUs (Intel Xeon)", "time_is_shared_with": ["r²SCAN"]}], "hybrid functionals": [{"method": "B3LYP", "program": "our DFT code", "structure_from": "B3LYP", "calculation": "the dielectric response", "qualified_as": {"refractive index": "of the electrons alone, at long wavelengths", "birefringence": "of the electrons alone, at long wavelengths; in size"}, "caution": "Some of these results are doubtful; see the notes after them.", "values": {"static permittivity": 8.07, "electronic permittivity": 7.1, "refractive index": 2.67, "birefringence": 0.261}, "details": {"static permittivity": "a mean over directions, with 7.25 along a and 9.73 along c of the calculated R-3m cell", "electronic permittivity": "a mean over directions, with 6.63 along a and 8.04 along c of the calculated R-3m cell", "refractive index": "a mean over directions, with 2.58 along a and 2.84 along c of the calculated R-3m cell"}, "vCPU_hours": 12, "longest_run": "Our DFT code, B3LYP DFPT Γ-point phonons with their ground state (15 atoms, 98 k-points): 40 min on 16 vCPUs (Intel Xeon)"}, {"method": "HSE06", "program": "our DFT code", "structure_from": "HSE06", "calculation": "the dielectric response", "qualified_as": {"refractive index": "of the electrons alone, at long wavelengths", "birefringence": "of the electrons alone, at long wavelengths; in size"}, "values": {"static permittivity": 8.14, "electronic permittivity": 7.23, "refractive index": 2.69, "birefringence": 0.253}, "details": {"static permittivity": "a mean over directions, with 7.36 along a and 9.7 along c of the calculated R-3m cell", "electronic permittivity": "a mean over directions, with 6.77 along a and 8.15 along c of the calculated R-3m cell", "refractive index": "a mean over directions, with 2.6 along a and 2.85 along c of the calculated R-3m cell"}, "vCPU_hours": 7.7, "longest_run": "Our DFT code, HSE06 DFPT permittivity and Born charges with their ground state (15 atoms, 50 k-points, 144-point k-mesh for the field's response in a reduced basis, 3×3×3 k-mesh for the exact exchange in that response): 19 min on 16 vCPUs (Intel Xeon)"}, {"method": "HSE06+D3", "program": "our DFT code", "structure_from": "HSE06+D3", "calculation": "the dielectric response", "qualified_as": {"refractive index": "of the electrons alone, at long wavelengths", "birefringence": "of the electrons alone, at long wavelengths; in size"}, "values": {"static permittivity": 8.13, "electronic permittivity": 7.23, "refractive index": 2.69, "birefringence": 0.248}, "details": {"static permittivity": "a mean over directions, with 7.37 along a and 9.64 along c of the calculated R-3m cell", "electronic permittivity": "a mean over directions, with 6.78 along a and 8.13 along c of the calculated R-3m cell", "refractive index": "a mean over directions, with 2.6 along a and 2.85 along c of the calculated R-3m cell"}, "vCPU_hours": 5.1, "longest_run": "Our DFT code, HSE06 DFPT permittivity and Born charges with their ground state (15 atoms, 50 k-points, 144-point k-mesh for the field's response in a reduced basis, 3×3×3 k-mesh for the exact exchange in that response): 7.8 min on 16 vCPUs (Intel Xeon)"}, {"method": "HSEsol", "program": "our DFT code", "structure_from": "HSEsol", "calculation": "the dielectric response", "qualified_as": {"refractive index": "of the electrons alone, at long wavelengths", "birefringence": "of the electrons alone, at long wavelengths; in size"}, "values": {"static permittivity": 8.17, "electronic permittivity": 7.26, "refractive index": 2.7, "birefringence": 0.25}, "details": {"static permittivity": "a mean over directions, with 7.41 along a and 9.68 along c of the calculated R-3m cell", "electronic permittivity": "a mean over directions, with 6.81 along a and 8.17 along c of the calculated R-3m cell", "refractive index": "a mean over directions, with 2.61 along a and 2.86 along c of the calculated R-3m cell"}, "vCPU_hours": 14, "longest_run": "Our DFT code, HSEsol DFPT Γ-point phonons with their ground state (15 atoms, 98 k-points): 25 min on 16 vCPUs (Intel Xeon)"}, {"method": "PBE0", "program": "our DFT code", "structure_from": "PBE0", "calculation": "the dielectric response", "qualified_as": {"refractive index": "of the electrons alone, at long wavelengths", "birefringence": "of the electrons alone, at long wavelengths; in size"}, "caution": "Some of these results are doubtful; see the notes after them.", "values": {"static permittivity": 8.08, "electronic permittivity": 7.17, "refractive index": 2.68, "birefringence": 0.252}, "details": {"static permittivity": "a mean over directions, with 7.3 along a and 9.64 along c of the calculated R-3m cell", "electronic permittivity": "a mean over directions, with 6.72 along a and 8.08 along c of the calculated R-3m cell", "refractive index": "a mean over directions, with 2.59 along a and 2.84 along c of the calculated R-3m cell"}, "vCPU_hours": 4.1, "longest_run": "Our DFT code, PBE0 DFPT Γ-point phonons with their ground state (15 atoms, 98 k-points): 8.4 min on 16 vCPUs (Intel Xeon)"}, {"method": "r²SCAN with independent particles and HSE06's gap", "program": "our DFT code", "structure_from": "r²SCAN", "calculation": "an absorption spectrum", "qualified_as": {"electronic permittivity": "a mean over directions"}, "values": {"electronic permittivity": 7.5}, "vCPU_hours": 0.5, "longest_run": "Our DFT code, r²SCAN single point with independent-particle optics (15 atoms, 175 k-points, 32 empty bands): 6.2 min on 4 vCPUs (Intel Xeon)", "time_is_shared_with": ["r²SCAN with independent particles and HSE06's gap, at 589 nm", "r²SCAN with independent particles and HSE06's gap, at long wavelengths"]}, {"method": "r²SCAN with independent particles and HSE06's gap, at 589 nm", "program": "our DFT code", "structure_from": "r²SCAN", "calculation": "an absorption spectrum", "qualified_as": {"refractive index": "a mean over directions", "birefringence": "in size"}, "values": {"refractive index": 2.9, "birefringence": 0.353}, "vCPU_hours": 0.5, "longest_run": "Our DFT code, r²SCAN single point with independent-particle optics (15 atoms, 175 k-points, 32 empty bands): 6.2 min on 4 vCPUs (Intel Xeon)", "time_is_shared_with": ["r²SCAN with independent particles and HSE06's gap", "r²SCAN with independent particles and HSE06's gap, at long wavelengths"]}, {"method": "r²SCAN with independent particles and HSE06's gap, at long wavelengths", "program": "our DFT code", "structure_from": "r²SCAN", "calculation": "an absorption spectrum", "qualified_as": {"refractive index": "a mean over directions", "birefringence": "in size"}, "values": {"refractive index": 2.74, "birefringence": 0.306}, "vCPU_hours": 0.5, "longest_run": "Our DFT code, r²SCAN single point with independent-particle optics (15 atoms, 175 k-points, 32 empty bands): 6.2 min on 4 vCPUs (Intel Xeon)", "time_is_shared_with": ["r²SCAN with independent particles and HSE06's gap", "r²SCAN with independent particles and HSE06's gap, at 589 nm"]}, {"method": "r²SCAN0", "program": "our DFT code", "structure_from": "r²SCAN0", "calculation": "the dielectric response", "qualified_as": {"refractive index": "of the electrons alone, at long wavelengths", "birefringence": "of the electrons alone, at long wavelengths; in size"}, "caution": "Some of these results are doubtful; see the notes after them.", "values": {"static permittivity": 7.95, "electronic permittivity": 7.04, "refractive index": 2.65, "birefringence": 0.244}, "details": {"static permittivity": "a mean over directions, with 7.19 along a and 9.46 along c of the calculated R-3m cell", "electronic permittivity": "a mean over directions, with 6.61 along a and 7.92 along c of the calculated R-3m cell", "refractive index": "a mean over directions, with 2.57 along a and 2.81 along c of the calculated R-3m cell"}, "vCPU_hours": 12, "longest_run": "Our DFT code, r²SCAN0 DFPT Γ-point phonons with their ground state (15 atoms, 98 k-points): 30 min on 16 vCPUs (Intel Xeon)"}, {"method": "r²SCANh", "program": "our DFT code", "structure_from": "r²SCANh", "calculation": "the dielectric response", "qualified_as": {"refractive index": "of the electrons alone, at long wavelengths", "birefringence": "of the electrons alone, at long wavelengths; in size"}, "caution": "Some of these results are doubtful; see the notes after them.", "values": {"static permittivity": 8.32, "electronic permittivity": 7.42, "refractive index": 2.72, "birefringence": 0.265}, "details": {"static permittivity": "a mean over directions, with 7.51 along a and 9.93 along c of the calculated R-3m cell", "electronic permittivity": "a mean over directions, with 6.93 along a and 8.39 along c of the calculated R-3m cell", "refractive index": "a mean over directions, with 2.63 along a and 2.9 along c of the calculated R-3m cell"}, "vCPU_hours": 8.3, "longest_run": "Our DFT code, r²SCANh DFPT Γ-point phonons with their ground state (15 atoms, 98 k-points): 25 min on 16 vCPUs (Intel Xeon)"}]}, "notes_on_the_results": {"notes_on_several_methods": [{"methods": ["B3LYP", "PBE0", "r²SCAN0", "r²SCANh"], "note": "The field's k-mesh was a little too coarse. So the response is corrected by two thirds of the change that r²SCAN shows from that mesh to a converged one, since HSE06's electronic permittivity changed by about that share in our tests."}]}}